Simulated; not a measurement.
{"material": "amorphous Sm₁O₁.₀₉N₀.₂₇ on monolayer MoSe₂", "family": "amorphous insulators on monolayer channels", "design": {"channel": "MoSe2", "host": "Sm", "guest": null, "share": 0.2, "nitrogen": 0.2}, "what": "one periodic stack of amorphous Sm₁O₁.₀₉N₀.₂₇ and monolayer MoSe₂, with two interfaces", "formula": "Mo12Sm48H8N14O55Se24", "method": "A stack is periodic, with one perfect trigonal prismatic sheet of 12 formula units between the two faces of a film of the insulator. The film was melted and quenched alone by the learned potential PET-MAD, with every mass set to 25 u, and four hydrogens on each face, which extra anions balance (two H₂O in an oxide). Restraints kept it within 21 Å, the anions apart, and each hydrogen on an anion near its face. That potential, with D3's dispersion, laid the sheet on the film and set the stack's height. Then r²SCAN+rVV10 relaxed its atoms for up to about eight steps at Γ, and r²SCAN at one other k-point lined up the sheet and the film's middle by the potentials at their atoms. The insulator's edges are medians over 6 cells of the glass alone, which PET-MAD quenched and r²SCAN relaxed. They are from PBE0 with 1/ε∞ of exact exchange, in one snapshot of PET-MAD's zero-point and 300 K vibrations. The sheet is cut from the 2H crystal, as r²SCAN+rVV10 relaxes that. Its edges are the free sheet's in HSE06, each moved as spin–orbit coupling moves r²SCAN's. The code is our DFT code, but for the crystal, the spin–orbit shifts and the glass's ε∞, which are VASP's.", "check_against_measurements": {"summary": "This method failed its check, against 20 barriers for holes by photoemission on MoS₂ and WS₂ of one or more layers. A change of insulator was 1.31 eV off (root mean square), where 0.5 was allowed and predicting no change gives 1.28. The values were 1.0 eV off, and the worst, one each of TiO₂ and ZnO, 2.5 eV. Three changes of channel on silica were 0.95 eV off, against 0.57. Six conduction edges by internal photoemission were from 0.4 eV too low to 1.4 eV too high. These figures are from before hydrogen was tethered to the anions in the melt. The channel's gap, which the barrier for electrons subtracts, is unchecked, as are the density, the permittivity and the bonds.", "properties": {}}, "known_limit": "Where our DFT code holds a lanthanide's 4f shell in the core, it uses pslibrary's PAW files with an added f projector. That projector was set by agreement with VASP, so a repeat in VASP isn't wholly independent.", "caveats": ["The barriers rest on the dipoles of the film's faces, which the potential and the assumed amount of hydrogen set, and the standard errors leave that out. The potential feels no long-range field, and nothing keeps a film unpolarised. So a stack's barriers are for the film's middle, between faces whose own can differ by 2 eV. An insulator that is grown on a sheet may meet it quite differently, and its screening of the sheet's gap isn't included.", "A stack has a gap if r²SCAN gives it over 0.3 eV at its one k-point. The others are averaged in, and the mean is unsound if they are the majority.", "The learned potential treated Sm as Y. DFT has Sm with its 4f shell in the core, so the edges leave out any 4f levels.", "By our own rule, a cell is partly crystallised if its cations' strongest Bragg peak is over half a perfect crystal's. Glassy ones have 0.15 to 0.4 of it, and some lie between.", "The hybrid's gaps of these glasses can miss those of real films by about 2 eV either way. Silica's is 9.9 eV against a measured 8.9 (Afanas'ev and Stesmans, 2000).", "The quick quench leaves defects in some films, such as molecules of water, or silicon with under four anions."], "this_stack": {"electron_barrier_ev": 2.02, "hole_barrier_ev": -0.415, "r2scan_gap_at_one_k_point_ev": 0.701}, "mean_of_all_stacks": {"electron_barrier_ev": null, "hole_barrier_ev": null, "percent_with_a_gap": 31.25}, "partly_crystallised": false, "strongest_bragg_peak_of_the_cations": 0.466, "closest_pair_across_without_hydrogen": {"atoms": "Se–O", "angstrom": 2.65}, "hydrogens_on_no_anion": 0, "quench_ps": 14.7, "structure_from_learned_potential": {"lattice_angstrom": [[11.46, 0.0, 0.0], [-5.73, 9.924, 0.0], [0.0, 0.0, 25.198]], "sites_fractional": [["Mo", 0.1583, 0.6698, 0.064], ["Se", 0.822, 0.3381, 0.9981], ["Se", 0.8249, 0.3382, 0.1304], ["Mo", 0.3222, 0.002, 0.0648], ["Se", 0.9901, 0.6698, 0.999], ["Se", 0.9923, 0.672, 0.1288], ["Mo", 0.157, 0.1698, 0.064], ["Se", 0.8218, 0.8362, 0.9983], ["Se", 0.8242, 0.844, 0.1285], ["Mo", 0.3243, 0.5017, 0.0643], ["Se", 0.9921, 0.1721, 0.9975], ["Se", 0.9899, 0.1712, 0.1292], ["Mo", 0.4902, 0.837, 0.0648], ["Se", 0.1585, 0.5035, 0.9981], ["Se", 0.1566, 0.5003, 0.1281], ["Mo", 0.4877, 0.334, 0.0646], ["Se", 0.1572, 0.0033, 0.9982], ["Se", 0.156, 0.0032, 0.1303], ["Mo", 0.656, 0.671, 0.0657], ["Se", 0.3244, 0.3363, 0.9982], ["Se", 0.3222, 0.3349, 0.1305], ["Mo", 0.8239, 0.0072, 0.0629], ["Se", 0.4902, 0.6697, 0.9994], ["Se", 0.4894, 0.6702, 0.1311], ["Mo", 0.6577, 0.1707, 0.0647], ["Se", 0.324, 0.8364, 0.9987], ["Se", 0.3234, 0.8358, 0.1303], ["Mo", 0.8231, 0.5033, 0.0651], ["Se", 0.4893, 0.1677, 0.9996], ["Se", 0.4894, 0.168, 0.1304], ["Mo", 0.9908, 0.8388, 0.0641], ["Se", 0.6569, 0.506, 0.0011], ["Se", 0.6521, 0.4986, 0.1295], ["Mo", 0.9893, 0.3366, 0.0634], ["Se", 0.6553, 0.0038, 0.998], ["Se", 0.6575, 0.0041, 0.1297], ["N", 0.3342, 0.8197, 0.8068], ["Sm", 0.1348, 0.807, 0.8072], ["O", 0.5223, 0.8439, 0.255], ["Sm", 0.5303, 0.2048, 0.371], ["N", 0.7959, 0.6742, 0.2275], ["Sm", 0.3338, 0.2044, 0.7324], ["O", 0.7081, 0.8895, 0.7913], ["O", 0.6426, 0.8, 0.4093], ["O", 0.2846, 0.1746, 0.5113], ["O", 0.5788, 0.6924, 0.8747], ["Sm", 0.5969, 0.9602, 0.4272], ["O", 0.3694, 0.5794, 0.3337], ["O", 0.649, 0.4307, 0.3702], ["Sm", 0.1932, 0.3788, 0.8045], ["O", 0.3181, 0.1065, 0.4007], ["Sm", 0.8877, 0.8727, 0.3812], ["Sm", 0.7824, 0.7946, 0.8495], ["Sm", 0.4897, 0.4771, 0.8554], ["Sm", 0.5473, 0.4244, 0.6135], ["O", 0.4846, 0.7644, 0.7213], ["O", 0.8682, 0.518, 0.2886], ["O", 0.8252, 0.2423, 0.5419], ["O", 0.8273, 0.1269, 0.7239], ["Sm", 0.8562, 0.0687, 0.558], ["O", 0.0177, 0.2036, 0.6199], ["O", 0.0029, 0.7876, 0.336], ["Sm", 0.7992, 0.7457, 0.6119], ["Sm", 0.6915, 0.3572, 0.8298], ["Sm", 0.1973, 0.7603, 0.5806], ["Sm", 0.6932, 0.9078, 0.6992], ["Sm", 0.9973, 0.72, 0.2551], ["Sm", 0.865, 0.501, 0.594], ["Sm", 0.571, 0.0613, 0.2699], ["O", 0.592, 0.3842, 0.9014], ["Sm", 0.158, 0.4536, 0.3637], ["O", 0.0806, 0.3019, 0.2905], ["Sm", 0.7904, 0.5843, 0.7352], ["O", 0.6286, 0.2818, 0.6126], ["O", 0.4796, 0.2536, 0.8011], ["O", 0.7155, 0.581, 0.8158], ["O", 0.1785, 0.4522, 0.7086], ["O", 0.4333, 0.6801, 0.5085], ["O", 0.8923, 0.4912, 0.4614], ["N", 0.1626, 0.6566, 0.3738], ["O", 0.5626, 0.1937, 0.4738], ["Sm", 0.0831, 0.8743, 0.679], ["Sm", 0.1366, 0.1438, 0.4445], ["Sm", 0.3219, 0.734, 0.2913], ["Sm", 0.2607, 0.6882, 0.4556], ["O", 0.0637, 0.9296, 0.4398], ["Sm", 0.6592, 0.4596, 0.2743], ["O", 0.4634, 0.4012, 0.6926], ["O", 0.7908, 0.185, 0.2543], ["O", 0.9417, 0.3709, 0.3504], ["O", 0.0468, 0.1927, 0.513], ["Sm", 0.9872, 0.3719, 0.4896], ["O", 0.7426, 0.552, 0.6523], ["O", 0.1587, 0.2008, 0.7637], ["O", 0.4055, 0.5381, 0.783], ["Sm", 0.0141, 0.1233, 0.6979], ["N", 0.8848, 0.894, 0.6827], ["O", 0.6666, 0.0113, 0.6209], ["Sm", 0.1888, 0.1886, 0.5841], ["Sm", 0.9975, 0.4704, 0.7376], ["Sm", 0.4588, 0.0491, 0.8038], ["N", 0.1287, 0.6175, 0.2425], ["N", 0.3184, 0.4072, 0.5947], ["N", 0.7733, 0.3855, 0.7478], ["Sm", 0.9564, 0.7563, 0.4982], ["Sm", 0.2118, 0.8899, 0.3711], ["Sm", 0.9503, 0.393, 0.2594], ["N", 0.994, 0.7335, 0.5955], ["O", 0.8157, 0.925, 0.3074], ["N", 0.6584, 0.1443, 0.8497], ["Sm", 0.4023, 0.5579, 0.6894], ["Sm", 0.6765, 0.4458, 0.4697], ["Sm", 0.3421, 0.4602, 0.5065], ["O", 0.5081, 0.495, 0.4568], ["Sm", 0.3393, 0.0267, 0.4836], ["O", 0.1679, 0.7928, 0.4944], ["O", 0.6611, 0.9499, 0.5116], ["O", 0.264, 0.8983, 0.6457], ["N", 0.1901, 0.4487, 0.4485], ["O", 0.3388, 0.9274, 0.3035], ["O", 0.2471, 0.9794, 0.755], ["Sm", 0.1288, 0.434, 0.6218], ["O", 0.8507, 0.8673, 0.536], ["O", 0.9286, 0.404, 0.6547], ["O", 0.5916, 0.7127, 0.6303], ["O", 0.0738, 0.5238, 0.5538], ["N", 0.6444, 0.0899, 0.3562], ["Sm", 0.6113, 0.1322, 0.5543], ["Sm", 0.3479, 0.8437, 0.7089], ["N", 0.7909, 0.6773, 0.4311], ["O", 0.5798, 0.5911, 0.2945], ["Sm", 0.7123, 0.2237, 0.6861], ["O", 0.5303, 0.046, 0.7249], ["Sm", 0.8281, 0.1275, 0.8132], ["Sm", 0.6807, 0.7855, 0.2525], ["O", 0.9602, 0.0932, 0.3964], ["O", 0.2855, 0.3763, 0.8745], ["Sm", 0.9251, 0.5584, 0.3759], ["O", 0.9921, 0.8138, 0.8684], ["O", 0.3088, 0.6777, 0.6304], ["N", 0.0236, 0.6857, 0.7389], ["O", 0.5455, 0.2409, 0.284], ["O", 0.8955, 0.0228, 0.8697], ["O", 0.1866, 0.1044, 0.6632], ["O", 0.3863, 0.8971, 0.426], ["O", 0.4118, 0.9412, 0.5494], ["Sm", 0.8538, 0.1335, 0.3314], ["Sm", 0.6617, 0.7316, 0.4912], ["Sm", 0.58, 0.5903, 0.3809], ["N", 0.7069, 0.5581, 0.544], ["Sm", 0.4848, 0.748, 0.8095], ["O", 0.9871, 0.3449, 0.8083], ["Sm", 0.5008, 0.8113, 0.5819], ["H", 0.4283, 0.5682, 0.3079], ["H", 0.1261, 0.2723, 0.2666], ["H", 0.8016, 0.6678, 0.1875], ["H", 0.1655, 0.6263, 0.2049], ["H", 0.5363, 0.3056, 0.9225], ["H", 0.0227, 0.8444, 0.904], ["H", 0.9719, 0.0664, 0.8931], ["H", 0.6521, 0.1219, 0.8893]]}, "structure_after_r2scan": {"lattice_angstrom": [[11.46, 0.0, 0.0], [-5.73, 9.924, 0.0], [0.0, 0.0, 25.198]], "sites_fractional": [["Mo", 0.1467, 0.6628, 0.0614], ["Se", 0.8107, 0.3323, 0.9959], ["Se", 0.8108, 0.3324, 0.1277], ["Mo", 0.3096, 0.9947, 0.0629], ["Se", 0.9777, 0.6625, 0.9964], ["Se", 0.9832, 0.6648, 0.1267], ["Mo", 0.1445, 0.1648, 0.063], ["Se", 0.8094, 0.8286, 0.9958], ["Se", 0.8131, 0.8355, 0.1278], ["Mo", 0.3114, 0.4947, 0.0627], ["Se", 0.9808, 0.1672, 0.9953], ["Se", 0.9767, 0.1645, 0.128], ["Mo", 0.4762, 0.83, 0.0622], ["Se", 0.1467, 0.4959, 0.9953], ["Se", 0.1435, 0.4944, 0.1274], ["Mo", 0.4758, 0.3286, 0.0635], ["Se", 0.1445, 0.9984, 0.9973], ["Se", 0.1426, 0.9955, 0.129], ["Mo", 0.6435, 0.6671, 0.0638], ["Se", 0.3116, 0.3292, 0.9967], ["Se", 0.31, 0.3291, 0.1298], ["Mo", 0.8129, 0.0001, 0.06], ["Se", 0.4761, 0.6627, 0.9969], ["Se", 0.4754, 0.6646, 0.1294], ["Mo", 0.6443, 0.1646, 0.0616], ["Se", 0.3112, 0.8307, 0.9955], ["Se", 0.311, 0.8294, 0.1286], ["Mo", 0.8108, 0.4984, 0.0624], ["Se", 0.4745, 0.1622, 0.9974], ["Se", 0.477, 0.1609, 0.1287], ["Mo", 0.9767, 0.8299, 0.0622], ["Se", 0.642, 0.5009, 0.9986], ["Se", 0.6419, 0.4968, 0.1287], ["Mo", 0.9773, 0.3307, 0.0616], ["Se", 0.6428, 0.9969, 0.9954], ["Se", 0.6461, 0.9975, 0.1266], ["N", 0.3479, 0.8236, 0.8172], ["Sm", 0.1424, 0.8038, 0.822], ["O", 0.5247, 0.8593, 0.2418], ["Sm", 0.511, 0.1965, 0.3527], ["N", 0.8291, 0.7134, 0.2158], ["Sm", 0.3301, 0.2271, 0.7532], ["O", 0.719, 0.8842, 0.7986], ["O", 0.633, 0.8011, 0.4059], ["O", 0.307, 0.2023, 0.5121], ["O", 0.5902, 0.6807, 0.8859], ["Sm", 0.6123, 0.9846, 0.4223], ["O", 0.3844, 0.5973, 0.3286], ["O", 0.649, 0.4284, 0.3555], ["Sm", 0.1886, 0.4036, 0.8225], ["O", 0.3127, 0.1171, 0.3994], ["Sm", 0.8681, 0.8717, 0.381], ["Sm", 0.798, 0.7874, 0.8589], ["Sm", 0.4996, 0.4556, 0.8674], ["Sm", 0.5473, 0.4275, 0.6121], ["O", 0.4831, 0.7522, 0.7293], ["O", 0.8838, 0.5347, 0.275], ["O", 0.8422, 0.2575, 0.545], ["O", 0.8244, 0.131, 0.7314], ["Sm", 0.866, 0.0666, 0.5594], ["O", 0.0256, 0.2063, 0.6209], ["O", 0.9826, 0.7758, 0.3365], ["Sm", 0.8152, 0.7499, 0.6135], ["Sm", 0.7608, 0.377, 0.8433], ["Sm", 0.1993, 0.7668, 0.5807], ["Sm", 0.6972, 0.9069, 0.703], ["Sm", 0.0411, 0.7572, 0.2549], ["Sm", 0.8545, 0.4815, 0.5856], ["Sm", 0.5919, 0.085, 0.2449], ["O", 0.6129, 0.3574, 0.9122], ["Sm", 0.165, 0.4651, 0.3547], ["O", 0.0854, 0.2987, 0.2842], ["Sm", 0.7162, 0.5357, 0.7379], ["O", 0.6221, 0.2765, 0.6102], ["O", 0.4811, 0.2658, 0.8177], ["O", 0.7374, 0.5752, 0.8283], ["O", 0.1645, 0.4299, 0.7119], ["O", 0.4299, 0.6673, 0.511], ["O", 0.8883, 0.4982, 0.4634], ["N", 0.1547, 0.6554, 0.3773], ["O", 0.5772, 0.1776, 0.4662], ["Sm", 0.0907, 0.8942, 0.6976], ["Sm", 0.1313, 0.1602, 0.4395], ["Sm", 0.3493, 0.7737, 0.2968], ["Sm", 0.2656, 0.6909, 0.4578], ["O", 0.049, 0.9355, 0.4352], ["Sm", 0.6682, 0.4733, 0.2623], ["O", 0.4981, 0.4175, 0.7043], ["O", 0.8087, 0.1955, 0.238], ["O", 0.939, 0.3763, 0.3403], ["O", 0.067, 0.2052, 0.5174], ["Sm", 0.985, 0.3667, 0.4789], ["O", 0.7567, 0.5481, 0.6514], ["O", 0.1387, 0.2121, 0.7849], ["O", 0.407, 0.5163, 0.7914], ["Sm", 0.0257, 0.1603, 0.7049], ["N", 0.8994, 0.9185, 0.68], ["O", 0.6707, 0.0115, 0.6239], ["Sm", 0.1989, 0.1808, 0.5913], ["Sm", 0.9896, 0.4743, 0.7373], ["Sm", 0.4738, 0.0598, 0.8099], ["N", 0.1624, 0.6362, 0.2437], ["N", 0.3216, 0.4037, 0.6027], ["N", 0.7553, 0.369, 0.7529], ["Sm", 0.9504, 0.7419, 0.4931], ["Sm", 0.1878, 0.885, 0.3778], ["Sm", 0.9721, 0.4117, 0.2484], ["N", 0.9859, 0.7141, 0.5845], ["O", 0.8301, 0.9392, 0.3007], ["N", 0.6748, 0.1428, 0.8588], ["Sm", 0.3967, 0.5471, 0.6935], ["Sm", 0.6581, 0.4296, 0.4655], ["Sm", 0.3283, 0.4372, 0.5057], ["O", 0.4922, 0.4785, 0.4496], ["Sm", 0.3477, 0.0414, 0.4806], ["O", 0.1754, 0.8129, 0.4884], ["O", 0.6604, 0.9533, 0.5129], ["O", 0.2531, 0.9006, 0.6506], ["N", 0.186, 0.4144, 0.4371], ["O", 0.2722, 0.9169, 0.296], ["O", 0.2462, 0.9936, 0.7715], ["Sm", 0.1294, 0.4356, 0.6171], ["O", 0.8496, 0.8625, 0.5339], ["O", 0.9239, 0.3992, 0.6536], ["O", 0.5927, 0.7021, 0.6367], ["O", 0.1152, 0.533, 0.5387], ["N", 0.6266, 0.0811, 0.3366], ["Sm", 0.6172, 0.1249, 0.5519], ["Sm", 0.3355, 0.8265, 0.7147], ["N", 0.7741, 0.6631, 0.4252], ["O", 0.5877, 0.6068, 0.2825], ["Sm", 0.7008, 0.2127, 0.6857], ["O", 0.5247, 0.0331, 0.7279], ["Sm", 0.8429, 0.121, 0.8213], ["Sm", 0.6946, 0.8053, 0.2418], ["O", 0.9162, 0.0968, 0.4055], ["O", 0.2907, 0.3929, 0.8907], ["Sm", 0.9068, 0.5556, 0.3698], ["O", 0.0063, 0.8145, 0.8873], ["O", 0.3045, 0.6754, 0.6375], ["N", 0.0441, 0.6946, 0.7473], ["O", 0.5398, 0.2468, 0.2656], ["O", 0.9247, 0.0239, 0.878], ["O", 0.2031, 0.1292, 0.6797], ["O", 0.3926, 0.9001, 0.4187], ["O", 0.4103, 0.9368, 0.5494], ["Sm", 0.855, 0.1435, 0.324], ["Sm", 0.6531, 0.7228, 0.4897], ["Sm", 0.5683, 0.5848, 0.3737], ["N", 0.6895, 0.5475, 0.5411], ["Sm", 0.4935, 0.7415, 0.8189], ["O", 0.9671, 0.3673, 0.8228], ["Sm", 0.5008, 0.8015, 0.585], ["H", 0.4402, 0.5931, 0.2993], ["H", 0.1289, 0.2646, 0.2615], ["H", 0.828, 0.6451, 0.1897], ["H", 0.2212, 0.649, 0.211], ["H", 0.5496, 0.2624, 0.9066], ["H", 0.0453, 0.8796, 0.9156], ["H", 0.0184, 0.0689, 0.8881], ["H", 0.659, 0.1129, 0.8978]]}, "definitions": "The barrier for holes is the channel's valence edge less the insulator's, and that for electrons is the insulator's conduction edge less the channel's. By our own rule, the glass's valence edge passes over one filled level for every 20 anions, which in oxides usually puts it 0.2 to 0.7 eV under the highest, and with nitrogen can put it further. Its conduction edge passes over up to as many empty levels that are spread over fewer than ten atoms.", "notes_on_the_results": {"why_null": "Most of this design's stacks have no gap, so charge can cross their interfaces and pin the line-up. The mean barriers are left null, as are those of each stack with no gap."}, "run_times": ["r²SCAN and HSE06 on the channel in our DFT code, 2 runs (3 to 12 atoms): 10 to 58 s each on 16 vCPUs (AMD EPYC).", "melt, quench and vibrations of the glass with PET-MAD, 6 runs (97 atoms): 1,543 to 2,017 s each on 4 vCPUs (AMD EPYC).", "r²SCAN relaxation of the glass in our DFT code, 6 runs (97 atoms): 235 to 1,047 s each on 16 vCPUs (AMD EPYC, Intel Xeon).", "levels of the glass in our DFT code, once with HSE06 and twice with dielectric-dependent PBE0, 6 runs (97 atoms): 273 to 784 s each on 16 vCPUs (AMD EPYC, Intel Xeon).", "melt and quench of the film with PET-MAD, 16 runs (125 atoms): 688 to 2,457 s each on 4 vCPUs (AMD EPYC, Intel Xeon).", "relaxation of the sheet on the film with PET-MAD and D3, 16 runs (161 atoms): 268 to 718 s each on 4 vCPUs (AMD EPYC).", "r²SCAN+rVV10 relaxation of the stack in our DFT code, 16 runs (161 atoms): 120 to 409 s each on 16 vCPUs (AMD EPYC, Intel Xeon)."]}